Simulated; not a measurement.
{"formula": "CrO2F2", "space_group": "P2_1/c", "property": "Seebeck coefficient against doping and temperature", "of": {"carriers": "holes"}, "method": {"name": "Boltzmann equation at a constant relaxation time, on r²SCAN's bands with spin–orbit coupling and without rVV10", "program": "The DFT code and BoltzTraP2 26.3.1", "known_error": "In our only tests with gaps over 1 eV in r²SCAN, on three oxides and TiCoSb, whose gaps reach 2.2 eV, it fell short of all 14 measured coefficients, typically by a third. Our checks add no k-points between the lines that a note describes, so a value can occasionally be off by several times what they show, above all where many bands cross near an edge, as in a supercell."}, "notes": ["Each mass is that of one parabolic band with as many holes and the same conductivity or Seebeck coefficient.", "The values without an axis are for grains of all orientations side by side. In so low a symmetry the axes are the conductivity's principal ones, which are found anew at each doping and temperature.", "While one sign of carrier conducts, the coefficient depends on how the relaxation time changes with energy, and not on its length. The second set of values has scattering in proportion to the density of states, which in doped crystals missed measurements by more, nearly always falling short, and sometimes had the wrong sign.", "Doping only moves the Fermi level in the static crystal's bands, which is crude at 10²¹ per cm³. Phonon drag and polarons are left out, and whether the crystal can be so doped or so heated isn't calculated.", "The remaining notes are on the crystal's structure and ground state.", "In a chromate or an alkali metal's vanadate, the gap in r²SCAN+rVV10 can be too wide, as four were by 15 to 23% in our tests."], "caution": "Some of these results are doubtful; see the notes after them.", "values": {"net_doping_per_cm3": [1e+18, 1e+19, 1e+20, 1e+21], "seebeck_coefficient_microvolt_per_K": {"300 K": [831, 633, 434, 234], "600 K": [863, 665, 466, 266], "900 K": [880, 681, 483, 283]}, "seebeck_coefficient_with_scattering_by_density_of_states_microvolt_per_K": {"300 K": [838, 640, 442, 244], "600 K": [882, 684, 485, 286], "900 K": [896, 698, 499, 299]}, "seebeck_coefficient_by_axis_microvolt_per_K": {"best conducting": {"300 K": [834, 636, 437, 237], "600 K": [864, 666, 467, 267], "900 K": [882, 684, 485, 285]}, "second": {"300 K": [820, 621, 423, 224], "600 K": [858, 660, 461, 262], "900 K": [879, 680, 482, 282]}, "third": {"300 K": [842, 644, 445, 244], "600 K": [867, 669, 470, 269], "900 K": [877, 679, 480, 279]}}, "conductivity_over_relaxation_time_1e18_per_ohm_m_s": {"300 K": [0.0013, 0.013, 0.13, 1.3], "600 K": [0.00089, 0.0089, 0.089, 0.85], "900 K": [0.00068, 0.0068, 0.067, 0.65]}, "conductivity_over_relaxation_time_by_axis_1e18_per_ohm_m_s": {"best conducting": {"300 K": [0.0017, 0.017, 0.17, 1.7], "600 K": [0.0012, 0.012, 0.12, 1.1], "900 K": [0.0009, 0.009, 0.09, 0.87]}, "second": {"300 K": [0.0013, 0.013, 0.13, 1.2], "600 K": [0.00082, 0.0082, 0.082, 0.78], "900 K": [0.00062, 0.0062, 0.061, 0.59]}, "third": {"300 K": [0.00095, 0.0095, 0.095, 0.93], "600 K": [0.00067, 0.0067, 0.067, 0.65], "900 K": [0.00052, 0.0052, 0.051, 0.5]}}, "fermi_level_below_the_valence_band_top_eV": {"300 K": [-0.21, -0.15, -0.09, -0.03], "600 K": [-0.45, -0.33, -0.21, -0.09], "900 K": [-0.71, -0.53, -0.35, -0.17]}, "conductivity_mass_in_electron_masses": {"300 K": [21, 21, 21, 22], "600 K": [32, 32, 32, 33], "900 K": [42, 42, 42, 43]}, "seebeck_mass_in_electron_masses": {"300 K": [14, 14, 14, 13], "600 K": [8.7, 8.7, 8.7, 8.3], "900 K": [6.6, 6.6, 6.6, 6.4]}, "highest_power_factor_over_relaxation_time_1e10_W_per_m_K2_s": {"300 K": 7.0, "600 K": 6.0, "900 K": 5.2}, "doping_at_that_power_factor_per_cm3": {"300 K": 1e+21, "600 K": 1e+21, "900 K": 1e+21}, "seebeck_coefficient_at_that_power_factor_microvolt_per_K": {"300 K": 234, "600 K": 266, "900 K": 283}, "gap_of_these_bands_eV": 2.87}, "structure": {"cell": {"a": 5.717, "b": 4.853, "c": 8.823, "beta": 93.06}, "sites": [["Cr", "4e", 0.1924, 0.0574, 0.3749], ["O", "4e", 0.305, 0.1755, 0.9409], ["O", "4e", 0.3969, 0.6126, 0.8134], ["F", "4e", 0.0457, 0.1759, 0.2056], ["F", "4e", 0.1527, 0.6398, 0.0474]], "relaxed_in": "r²SCAN+rVV10", "starting_structure": "a measured one from the Crystallography Open Database"}, "ground_state": {"method": "r²SCAN+rVV10", "program": "dft", "energy_above_hull_meV_per_atom": 115, "magnetic_order": "none"}, "notes_on_the_results": {"notes": ["The holes are so heavy that they may hop rather than move in bands, which the calculation assumes.", "The bands have a gap of 2.87 eV, against a gap of 2.87 eV without spin–orbit coupling.", "Within 0.3 eV of their top, the valence bands have maxima at a point near k = (0.43, 0.24, 0.08) (one valley), at the zone-boundary point k = (0.5, 0.5, 0) (one valley, 0.04 eV lower), at the zone-boundary point k = (0.5, 0, −0.5) (one valley, 0.04 eV lower), at Γ (one valley, 0.13 eV lower) and further off at other points. Here k is in the reciprocal axes of the conventional cell. Valleys with a barrier of under 15 meV between them count as one. Where two bands cross, the interpolation can make the crossing look like a valley.", "The sums count the calculated bands' states within 1.2 eV of the band edges, with BoltzTraP2's limit on the Fermi function's argument (fd._FD_XMAX) set to 60. For the second set, our script finds the mean squared velocity at each energy in bins of 0.005 meV, on up to eight randomly shifted k-meshes.", "BoltzTraP2 interpolated the bands from 490 k-points that symmetry leaves distinct, and misses further points near the edges by about 1 meV. The crystal's lattice planes lie up to 8.8 Å apart, so each k-point near a band edge was put on a line of 16 across the zone, at right angles to those planes. As a check, the sums were repeated with lines of half as many, and with a Fourier series that is smoother from one line to the next, each time with other random shifts. That changes the given tables of Seebeck coefficients and conductivities by 3% or less, with a coefficient's size taken as at least 86 μV/K and at most 500.", "The highest power factor is sought among the dopings of 10¹⁷ to 10²¹ per cm³ that give the coefficient the carriers' own sign, and leave the Fermi level within 0.5 eV of the gap. At 300, 600 and 900 K it is still rising at one of those limits.", "The remaining notes are on the crystal's structure and ground state.", "Started from a learned potential's guess instead, DFT relaxes the crystal into another form, with space group P2_1/c and 13.88 Å³ per atom, which is 10 meV per atom lower, and which the energy above the hull doesn't count."]}, "run_times": {"this_property": ["r²SCAN single point (20 atoms, 36 k-points): 11 s on 4 vCPUs (AMD EPYC).", "r²SCAN single point (20 atoms, 168 k-points): 12 s on 16 vCPUs (AMD EPYC).", "r²SCAN single point with band energies, 2 runs (20 atoms, 36 k-points): 7 s (bands at 45 k-points) and 11 s (bands at 104 k-points) on 16 vCPUs (AMD EPYC).", "r²SCAN single point with band energies (20 atoms, 36 k-points, bands at 30 k-points): 13 s on 4 vCPUs (AMD EPYC).", "r²SCAN+SOC single point with band energies, 4 runs (20 atoms, 36 k-points): from 19 s (bands at 41 k-points) to 2.5 min (bands at 217 k-points) on 16 vCPUs, summing to 4.2 min.", "BoltzTraP2, band interpolation and Boltzmann transport, 3 runs (20 atoms, 21 bands): from 20 s (250 irreducible k-points) to 33 s (490 irreducible k-points) on 4 vCPUs (AMD EPYC), summing to 76 s.", "BoltzTraP2, band interpolation and search for valleys (20 atoms, 21 bands, 62 irreducible k-points): 2 s on 4 vCPUs (AMD EPYC).", "Together these used 81 vCPU-minutes."]}}